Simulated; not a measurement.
{"formula": "CaMgSc4O8", "space_group": "R3m", "property": "band gap under pressure", "method": {"name": "r²SCAN, from cells of slightly less and more volume with the shape and atoms relaxed, at 0 K", "program": "dft", "known_error": "In our tests of r²SCAN on nine mostly stiff crystals without moments, the gap's dE/d ln V was on average 1.0 eV from the measured one and its dE/dP 7 meV per GPa, though a soft crystal's error per GPa can be many times that."}, "notes": ["The remaining notes are on the crystal's structure and ground state.", "The gap in r²SCAN is typically 20 to 30% too narrow, by our tests."], "caution": "Some of these results are doubtful; see the notes after them.", "values": {"gap_slope_with_pressure_meV_per_GPa": 1.2, "gap_slope_with_log_volume_eV": -0.18, "least_direct_gap_slope_with_log_volume_eV": -0.18, "hydrostatic_bulk_modulus_GPa": 148}, "structure": {"cell": {"a": 6.263, "c": 15.545}, "sites": [["Ca", "3a", 0, 0, 0], ["Mg", "3a", 0, 0, 0.3803], ["Sc", "3a", 0, 0, 0.6207], ["Sc", "9b", 0.1692, 0.8308, 0.832], ["O", "3a", 0, 0, 0.2423], ["O", "3a", 0, 0, 0.7562], ["O", "9b", 0.1599, 0.8401, 0.0936], ["O", "9b", 0.1717, 0.8283, 0.5741]], "relaxed_in": "r²SCAN", "starting_structure": "a calculated one from the Alexandria database"}, "ground_state": {"method": "r²SCAN", "program": "dft", "energy_above_hull_meV_per_atom": 99, "band_gap_eV": 4.38, "magnetic_order": "none"}, "notes_on_the_results": {"notes": ["With 2% less and more volume (steps of 0.02 in ln V), and the shape and atoms relaxed, the pressure changes by +3.10 and −2.83 GPa, which is a bulk modulus of 148 GPa. Each 1% of volume changes a by 0.31% and c by 0.38%.", "The r²SCAN gap changes by +3 meV when squeezed and by −4 meV when stretched, so dE/d ln V is −0.18 eV and dE/dP is 1.2 meV per GPa.", "The gap stays direct, so the least direct gap has nearly the same slope.", "A slope of under 1 eV in the volume is within the method's error, so even its sign is unsure."]}, "run_times": {"this_property": ["r²SCAN relaxation in a fixed cell, 5 runs (14 atoms, 6×6×6 k-mesh): from 10 s (3 steps) to 14 s (4 steps) on 16 vCPUs (AMD EPYC), summing to 60 s.", "r²SCAN single point with band energies, 3 runs (14 atoms, 4×4×4 k-mesh, bands at 35 k-points): 11 to 15 s each on 4 vCPUs (AMD EPYC), summing to 41 s.", "Together these used 19 vCPU-minutes."]}}